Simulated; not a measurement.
{"formula": "Sc3Hf2Si4", "space_group": "P4_12_12", "property": "Bader charges", "method": {"name": "r²SCAN, with Bader's analysis of the density", "program": "our DFT code", "known_error": "In our tests on over 100 crystals, our DFT code's and VASP's mean charges of an element differed by 0.01 e in the median, and by about 0.3 e at most, in perchlorates, where our DFT code's match a calculation with all the electrons."}, "notes": ["Sites are numbered by element in the order of the structure's list, and are given only where an element's atoms differ by 0.05 e or more.", "A Bader charge is not an oxidation state: in a salt it's usually smaller, and in an alloy it also counts how the atoms share the space.", "Our own script averages the atoms' charges, and gives any maximum of the density on a bond between two like atoms of a non-metal or metalloid to those atoms.", "Electrons between the atoms, as in an electride, count as an atom's unless the density has a maximum there.", "The values leave out spin–orbit coupling."], "structure": {"cell": {"a": 7.162, "c": 12.948}, "sites": [["Sc", "4a", 0.1776, 0.1776, 0], ["Sc", "8b", 0.0052, 0.6506, 0.7151], ["Hf", "8b", -0.0012, 0.8578, 0.1232], ["Si", "8b", 0.0529, 0.2988, 0.8129], ["Si", "8b", 0.1476, 0.7926, 0.927]], "relaxed_in": "r²SCAN", "starting_structure": "a calculated one from the Materials Project"}, "values": {"mean_charges_e": {"Sc": 1.49, "Hf": 1.27, "Si": -1.75}, "charges_of_unlike_sites_e": {"Sc1": 1.42, "Sc2": 1.52}, "mean_basin_volumes_Å3": {"Sc": 11.7, "Hf": 15.6, "Si": 24.9}}, "ground_state": {"method": "r²SCAN", "program": "our DFT code", "energy_above_hull_meV_per_atom": 26, "magnetic_order": "none"}, "run_times": {"this_property": ["Our DFT code, r²SCAN single point with Bader charges (36 atoms, 128 k-points): 63 s on 16 vCPUs (AMD EPYC)."]}}